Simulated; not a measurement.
{"material": "amorphous La₀.₈Ba₀.₂O₁.₄ on SiGe", "family": "amorphous insulators on silicon, germanium and other cubic channels", "design": {"channel": "SiGe", "host": "La", "guest": "Ba", "share": 0.2, "nitrogen": 0}, "what": "one periodic stack of amorphous La₀.₈Ba₀.₂O₁.₄ and SiGe(001), with two interfaces", "formula": "Ba9La36Ge44O79Si44", "method": "A stack is periodic, with two abrupt interfaces on SiGe(001), and has no native oxide, interlayer, hydrogen or fixed charge. The insulator has just enough extra anions to take the electrons of the faces' cut bonds. The channel is an unstrained, ordered cell of eight atoms, and not a random alloy. The insulator was melted and quenched between the faces by the learned potential PET-MAD, with every mass set to 25 u, under restraints that keep the channel whole, its back bonds free of anions, the anions apart and the film unpolarised. Then r²SCAN relaxed it for up to about eight steps at one k-point, with the channel's inner planes held, and lined up the two sides by the potentials at their atoms. The insulator's edges are medians over 6 cells of the glass alone, which PET-MAD quenched and r²SCAN relaxed. They are from PBE0 with 1/ε∞ of exact exchange, in one snapshot of PET-MAD's zero-point and 300 K vibrations. The channel's edges are HSE06's at r²SCAN's lattice, with the valence edge raised as spin–orbit coupling raises r²SCAN's. The code is our DFT code, but for the channel's lattice and spin–orbit shift and the glass's ε∞, which are VASP's.", "check_against_measurements": {"summary": "This method failed its check, against internal photoemission from one group on 12 channels and photoemission from seven groups on silicon. Between channels, a change in the insulator's conduction edge over the channel's valence edge was 0.68 eV off (root mean square), where 0.5 was allowed and predicting no change gives 0.70. A change of insulator was 0.69 eV off for electrons, against 0.64, and 0.87 for holes, against 0.92. Without silica, both were about twice as far off as predicting no change. Against internal photoemission, the conduction edges of insulators other than silica lay 0.5 eV too low on silicon, on average, and 0.5 eV too high on germanium. Barriers for holes were 0.7 eV too high on average, and Al₂O₃'s and HfO₂'s on silicon 0.9 to 2.3 eV too high. Nine of the alloy channels weren't compared, SiGe among them. The channel's gap, which the barrier for electrons subtracts, is unchecked, as are the density, the permittivity and the bonds.", "properties": {}}, "caveats": ["The potential feels no long-range field, and it sets where the ions near the interface end up, and so the interface's dipole. Melting eight pairs again in r²SCAN moved their mean barriers by up to 0.7 eV, and the standard errors leave that out.", "A stack has a gap if r²SCAN gives it over 0.3 eV at its one k-point. The others are averaged in, and the mean is unsound if they are the majority.", "By our own rule, a cell is partly crystallised if its cations' strongest Bragg peak is over half a perfect crystal's. Glassy ones have 0.15 to 0.4 of it, and some lie between.", "The hybrid's gaps of these glasses can miss those of real films by about 2 eV either way. Silica's is 9.9 eV against a measured 8.9 (Afanas'ev and Stesmans, 2000)."], "this_stack": {"electron_barrier_ev": 1.772, "hole_barrier_ev": 2.098, "r2scan_gap_at_one_k_point_ev": 1.085}, "mean_of_all_stacks": {"electron_barrier_ev": 1.757, "hole_barrier_ev": 2.113, "percent_with_a_gap": 100.0}, "partly_crystallised": false, "strongest_bragg_peak_of_the_cations": 0.22, "mean_atom_of_the_channel_faces": {"bonds_to_insulator_anions": 2.0, "bonds_to_insulator_cations": 0.0, "bonds_along_the_face": 0.0, "share_with_under_four_bonds": 0.0}, "largest_force_left_ev_angstrom": 0.106, "quench_ps": 13.8, "structure_from_learned_potential": {"lattice_angstrom": [[11.106, 0.0, 0.0], [0.0, 11.106, 0.0], [0.0, 0.0, 34.733]], "sites_fractional": [["Si", 0.9795, 0.9785, 0.401], ["Ge", 0.2696, 0.2715, 0.3949], ["Si", 0.024, 0.515, 0.4008], ["Ge", 0.234, 0.737, 0.3976], ["Si", 0.5184, 0.0162, 0.4003], ["Ge", 0.7315, 0.2276, 0.4002], ["Si", 0.482, 0.4754, 0.4056], ["Ge", 0.7602, 0.7676, 0.3974], ["Si", 0.1227, 0.3811, 0.3581], ["Ge", 0.385, 0.1235, 0.3591], ["Si", 0.1172, 0.8765, 0.3598], ["Ge", 0.3852, 0.6192, 0.3624], ["Si", 0.6153, 0.3726, 0.3625], ["Ge", 0.8801, 0.1218, 0.3603], ["Si", 0.6199, 0.8802, 0.3588], ["Ge", 0.8792, 0.6192, 0.3615], ["Si", 0.0028, 0.2496, 0.3204], ["Ge", 0.2465, 0.0012, 0.3208], ["Si", 0.0004, 0.7475, 0.3201], ["Ge", 0.2508, 0.505, 0.3196], ["Si", 0.5042, 0.2506, 0.3194], ["Ge", 0.748, 0.002, 0.3193], ["Si", 0.5023, 0.7486, 0.3208], ["Ge", 0.7439, 0.4978, 0.322], ["Si", 0.1223, 0.125, 0.2798], ["Ge", 0.3778, 0.375, 0.2798], ["Si", 0.1223, 0.625, 0.2798], ["Ge", 0.3778, 0.875, 0.2798], ["Si", 0.6223, 0.125, 0.2798], ["Ge", 0.8778, 0.375, 0.2798], ["Si", 0.6223, 0.625, 0.2798], ["Ge", 0.8778, 0.875, 0.2798], ["Si", 0.0027, 0.0, 0.2398], ["Ge", 0.2472, 0.25, 0.2398], ["Si", 0.0027, 0.5, 0.2398], ["Ge", 0.2472, 0.75, 0.2398], ["Si", 0.5027, 0.0, 0.2398], ["Ge", 0.7472, 0.25, 0.2398], ["Si", 0.5027, 0.5, 0.2398], ["Ge", 0.7472, 0.75, 0.2398], ["Si", 0.1223, 0.375, 0.1999], ["Ge", 0.3778, 0.125, 0.1999], ["Si", 0.1223, 0.875, 0.1999], ["Ge", 0.3778, 0.625, 0.1999], ["Si", 0.6223, 0.375, 0.1999], ["Ge", 0.8778, 0.125, 0.1999], ["Si", 0.6223, 0.875, 0.1999], ["Ge", 0.8778, 0.625, 0.1999], ["Si", 0.0027, 0.25, 0.1599], ["Ge", 0.2472, 0.0, 0.1599], ["Si", 0.0027, 0.75, 0.1599], ["Ge", 0.2472, 0.5, 0.1599], ["Si", 0.5027, 0.25, 0.1599], ["Ge", 0.7472, 0.0, 0.1599], ["Si", 0.5027, 0.75, 0.1599], ["Ge", 0.7472, 0.5, 0.1599], ["Si", 0.1223, 0.125, 0.1199], ["Ge", 0.3778, 0.375, 0.1199], ["Si", 0.1223, 0.625, 0.1199], ["Ge", 0.3778, 0.875, 0.1199], ["Si", 0.6223, 0.125, 0.1199], ["Ge", 0.8778, 0.375, 0.1199], ["Si", 0.6223, 0.625, 0.1199], ["Ge", 0.8778, 0.875, 0.1199], ["Si", 0.0036, 0.0, 0.0806], ["Ge", 0.2489, 0.2484, 0.0799], ["Si", 0.0025, 0.502, 0.0787], ["Ge", 0.2487, 0.748, 0.0776], ["Si", 0.5043, 0.9985, 0.0786], ["Ge", 0.7451, 0.2513, 0.0791], ["Si", 0.502, 0.5023, 0.0795], ["Ge", 0.7487, 0.7465, 0.0795], ["Si", 0.1231, 0.3744, 0.0402], ["Ge", 0.3831, 0.1275, 0.0388], ["Si", 0.1192, 0.8764, 0.0391], ["Ge", 0.3842, 0.6253, 0.0366], ["Si", 0.6207, 0.379, 0.0389], ["Ge", 0.8801, 0.1258, 0.0414], ["Si", 0.6213, 0.8669, 0.039], ["Ge", 0.8798, 0.6263, 0.0372], ["Si", 0.0161, 0.2357, 0.0021], ["Ge", 0.2333, 0.0201, 0.0003], ["Si", 0.9806, 0.7738, 0.9985], ["Ge", 0.2656, 0.4786, 0.9985], ["Si", 0.4855, 0.2722, 0.9992], ["Ge", 0.7652, 0.9838, 0.0025], ["Si", 0.5274, 0.7279, 0.9958], ["Ge", 0.7361, 0.5119, 0.9962], ["O", 0.4831, 0.4894, 0.7064], ["O", 0.8794, 0.8746, 0.9836], ["O", 0.4492, 0.9565, 0.4358], ["O", 0.1184, 0.624, 0.4125], ["La", 0.4698, 0.6722, 0.6676], ["O", 0.3947, 0.8434, 0.6977], ["La", 0.4593, 0.2788, 0.6863], ["La", 0.4538, 0.9849, 0.559], ["O", 0.1265, 0.3526, 0.7233], ["O", 0.8556, 0.6203, 0.7825], ["O", 0.2693, 0.9899, 0.952], ["O", 0.6205, 0.1124, 0.4163], ["O", 0.1213, 0.8451, 0.6317], ["O", 0.9373, 0.4856, 0.6827], ["La", 0.0938, 0.146, 0.9154], ["O", 0.3775, 0.8179, 0.8665], ["La", 0.3018, 0.9868, 0.6535], ["La", 0.7223, 0.4912, 0.6768], ["O", 0.4035, 0.3785, 0.5506], ["O", 0.1181, 0.1353, 0.988], ["O", 0.8777, 0.877, 0.4128], ["O", 0.14, 0.4393, 0.6219], ["O", 0.3651, 0.2804, 0.7569], ["La", 0.7555, 0.2391, 0.9272], ["La", 0.5696, 0.8616, 0.8355], ["O", 0.2745, 0.0639, 0.5909], ["O", 0.023, 0.3384, 0.8838], ["La", 0.4952, 0.2261, 0.8136], ["Ba", 0.0689, 0.9643, 0.5717], ["La", 0.5956, 0.5975, 0.7664], ["O", 0.2063, 0.2189, 0.4385], ["O", 0.4759, 0.8192, 0.6072], ["O", 0.8874, 0.6555, 0.5066], ["La", 0.9476, 0.4504, 0.7543], ["O", 0.1506, 0.9891, 0.7057], ["O", 0.7764, 0.4608, 0.9492], ["La", 0.0955, 0.6631, 0.4853], ["O", 0.8972, 0.6731, 0.8874], ["O", 0.9843, 0.4592, 0.4418], ["Ba", 0.6173, 0.163, 0.4961], ["La", 0.2564, 0.9724, 0.8364], ["O", 0.8789, 0.1048, 0.8964], ["O", 0.8414, 0.9349, 0.6136], ["O", 0.3822, 0.6465, 0.7686], ["O", 0.7245, 0.0361, 0.9564], ["O", 0.931, 0.2349, 0.7629], ["O", 0.4288, 0.3553, 0.6279], ["O", 0.5558, 0.6472, 0.8329], ["Ba", 0.2476, 0.7621, 0.9299], ["O", 0.9082, 0.8746, 0.8029], ["O", 0.628, 0.6293, 0.9801], ["O", 0.5426, 0.5334, 0.4427], ["O", 0.6913, 0.3707, 0.5253], ["La", 0.9649, 0.9475, 0.6705], ["O", 0.1545, 0.1545, 0.8134], ["Ba", 0.6764, 0.6192, 0.8974], ["O", 0.6865, 0.8562, 0.8892], ["La", 0.5335, 0.9638, 0.7328], ["La", 0.8249, 0.8013, 0.7474], ["O", 0.2634, 0.781, 0.4454], ["O", 0.0865, 0.8677, 0.5073], ["La", 0.4189, 0.3485, 0.9081], ["La", 0.5101, 0.7773, 0.4752], ["O", 0.467, 0.7884, 0.959], ["O", 0.2489, 0.6315, 0.6912], ["O", 0.6019, 0.1436, 0.5805], ["La", 0.196, 0.1555, 0.7467], ["O", 0.4636, 0.053, 0.8443], ["La", 0.771, 0.1968, 0.7256], ["O", 0.6243, 0.8167, 0.7728], ["O", 0.6101, 0.1402, 0.7665], ["O", 0.9053, 0.1555, 0.6663], ["O", 0.3311, 0.9844, 0.7682], ["O", 0.0003, 0.7629, 0.7059], ["O", 0.1873, 0.7909, 0.8072], ["O", 0.2219, 0.5167, 0.9513], ["O", 0.3806, 0.3666, 0.9834], ["O", 0.6222, 0.9186, 0.5146], ["O", 0.5421, 0.2243, 0.959], ["La", 0.0053, 0.2504, 0.4616], ["O", 0.1478, 0.5856, 0.8729], ["La", 0.2705, 0.2883, 0.5966], ["La", 0.5907, 0.3665, 0.584], ["O", 0.3751, 0.379, 0.4191], ["La", 0.2276, 0.8109, 0.7402], ["Ba", 0.3758, 0.6239, 0.5573], ["O", 0.7864, 0.2615, 0.4466], ["La", 0.169, 0.359, 0.839], ["O", 0.6001, 0.2873, 0.8812], ["Ba", 0.9272, 0.0921, 0.8224], ["La", 0.7276, 0.5294, 0.4866], ["La", 0.8776, 0.8935, 0.9102], ["Ba", 0.8443, 0.8713, 0.4893], ["O", 0.6215, 0.5619, 0.6198], ["O", 0.7349, 0.4157, 0.7395], ["O", 0.3746, 0.416, 0.8451], ["La", 0.2875, 0.4808, 0.7397], ["O", 0.0335, 0.7193, 0.9593], ["O", 0.6529, 0.6781, 0.7042], ["La", 0.0512, 0.309, 0.6647], ["O", 0.0233, 0.0378, 0.4411], ["O", 0.9604, 0.2804, 0.9619], ["O", 0.3797, 0.1233, 0.5053], ["La", 0.2499, 0.9823, 0.4752], ["Ba", 0.6908, 0.7499, 0.5812], ["La", 0.0173, 0.5184, 0.9209], ["O", 0.7611, 0.9793, 0.7085], ["O", 0.2722, 0.2264, 0.8921], ["La", 0.083, 0.6393, 0.6563], ["O", 0.3613, 0.8491, 0.5173], ["O", 0.0824, 0.954, 0.8831], ["La", 0.0037, 0.697, 0.8279], ["O", 0.7079, 0.7376, 0.4444], ["O", 0.1281, 0.5124, 0.7911], ["O", 0.5835, 0.6427, 0.5219], ["O", 0.2555, 0.1998, 0.6649], ["O", 0.233, 0.539, 0.5073], ["Ba", 0.5025, 0.9971, 0.9268], ["La", 0.6987, 0.0821, 0.6359], ["La", 0.3304, 0.6365, 0.8334], ["O", 0.6683, 0.2849, 0.6625], ["O", 0.1174, 0.2539, 0.5135], ["O", 0.5063, 0.0715, 0.6735], ["La", 0.3016, 0.3349, 0.4942]]}, "structure_after_r2scan": {"lattice_angstrom": [[11.106, 0.0, 0.0], [0.0, 11.106, 0.0], [0.0, 0.0, 34.733]], "sites_fractional": [["Si", 0.9797, 0.9788, 0.4], ["Ge", 0.2696, 0.2736, 0.3952], ["Si", 0.0231, 0.5154, 0.4003], ["Ge", 0.2321, 0.7358, 0.3977], ["Si", 0.517, 0.0172, 0.3995], ["Ge", 0.7299, 0.227, 0.4], ["Si", 0.4826, 0.4756, 0.4046], ["Ge", 0.7609, 0.7697, 0.3971], ["Si", 0.1236, 0.3809, 0.3581], ["Ge", 0.3826, 0.1258, 0.359], ["Si", 0.1185, 0.8751, 0.3596], ["Ge", 0.3839, 0.6212, 0.3626], ["Si", 0.6158, 0.3711, 0.3621], ["Ge", 0.8797, 0.1236, 0.3601], ["Si", 0.6199, 0.8793, 0.3587], ["Ge", 0.8773, 0.6202, 0.3615], ["Si", 0.0028, 0.2503, 0.32], ["Ge", 0.2465, 0.0006, 0.3204], ["Si", 0.9997, 0.7473, 0.3199], ["Ge", 0.2513, 0.505, 0.3193], ["Si", 0.5034, 0.2502, 0.3189], ["Ge", 0.7479, 0.0016, 0.3191], ["Si", 0.5018, 0.7486, 0.3204], ["Ge", 0.7441, 0.497, 0.3214], ["Si", 0.1223, 0.125, 0.2798], ["Ge", 0.3778, 0.375, 0.2798], ["Si", 0.1223, 0.625, 0.2798], ["Ge", 0.3778, 0.875, 0.2798], ["Si", 0.6223, 0.125, 0.2798], ["Ge", 0.8778, 0.375, 0.2798], ["Si", 0.6223, 0.625, 0.2798], ["Ge", 0.8778, 0.875, 0.2798], ["Si", 0.0027, 0.0, 0.2398], ["Ge", 0.2472, 0.25, 0.2398], ["Si", 0.0027, 0.5, 0.2398], ["Ge", 0.2472, 0.75, 0.2398], ["Si", 0.5027, 0.0, 0.2398], ["Ge", 0.7472, 0.25, 0.2398], ["Si", 0.5027, 0.5, 0.2398], ["Ge", 0.7472, 0.75, 0.2398], ["Si", 0.1223, 0.375, 0.1999], ["Ge", 0.3778, 0.125, 0.1999], ["Si", 0.1223, 0.875, 0.1999], ["Ge", 0.3778, 0.625, 0.1999], ["Si", 0.6223, 0.375, 0.1999], ["Ge", 0.8778, 0.125, 0.1999], ["Si", 0.6223, 0.875, 0.1999], ["Ge", 0.8778, 0.625, 0.1999], ["Si", 0.0027, 0.25, 0.1599], ["Ge", 0.2472, 0.0, 0.1599], ["Si", 0.0027, 0.75, 0.1599], ["Ge", 0.2472, 0.5, 0.1599], ["Si", 0.5027, 0.25, 0.1599], ["Ge", 0.7472, 0.0, 0.1599], ["Si", 0.5027, 0.75, 0.1599], ["Ge", 0.7472, 0.5, 0.1599], ["Si", 0.1223, 0.125, 0.1199], ["Ge", 0.3778, 0.375, 0.1199], ["Si", 0.1223, 0.625, 0.1199], ["Ge", 0.3778, 0.875, 0.1199], ["Si", 0.6223, 0.125, 0.1199], ["Ge", 0.8778, 0.375, 0.1199], ["Si", 0.6223, 0.625, 0.1199], ["Ge", 0.8778, 0.875, 0.1199], ["Si", 0.0029, 0.0003, 0.0809], ["Ge", 0.2491, 0.2481, 0.0804], ["Si", 0.0023, 0.5014, 0.0792], ["Ge", 0.2486, 0.7483, 0.0784], ["Si", 0.5036, 0.9984, 0.0791], ["Ge", 0.7457, 0.2508, 0.0798], ["Si", 0.5017, 0.5016, 0.08], ["Ge", 0.7487, 0.7463, 0.0799], ["Si", 0.1227, 0.3734, 0.0408], ["Ge", 0.383, 0.1277, 0.0393], ["Si", 0.1192, 0.8755, 0.0398], ["Ge", 0.3829, 0.625, 0.0377], ["Si", 0.6203, 0.3767, 0.0397], ["Ge", 0.8795, 0.1265, 0.0417], ["Si", 0.6209, 0.8675, 0.0396], ["Ge", 0.8795, 0.6247, 0.0377], ["Si", 0.0169, 0.2347, 0.0026], ["Ge", 0.2327, 0.0198, 0.0013], ["Si", 0.9789, 0.7739, 0.9996], ["Ge", 0.2658, 0.4779, 0.0], ["Si", 0.4839, 0.2729, 0.9998], ["Ge", 0.7645, 0.9836, 0.0033], ["Si", 0.5261, 0.7274, 0.997], ["Ge", 0.7338, 0.5106, 0.9974], ["O", 0.4871, 0.4866, 0.7084], ["O", 0.8772, 0.8741, 0.9855], ["O", 0.4473, 0.9584, 0.4351], ["O", 0.1171, 0.6236, 0.4122], ["La", 0.4702, 0.6643, 0.6687], ["O", 0.3983, 0.8393, 0.6979], ["La", 0.4622, 0.2782, 0.6863], ["La", 0.4516, 0.9877, 0.5589], ["O", 0.1299, 0.3503, 0.7243], ["O", 0.856, 0.616, 0.7832], ["O", 0.2713, 0.9884, 0.9538], ["O", 0.6201, 0.1118, 0.4155], ["O", 0.1221, 0.8382, 0.6317], ["O", 0.9395, 0.4824, 0.6833], ["La", 0.0934, 0.1432, 0.9152], ["O", 0.3795, 0.815, 0.8685], ["La", 0.3072, 0.9843, 0.6537], ["La", 0.7254, 0.4904, 0.6768], ["O", 0.4046, 0.3744, 0.5505], ["O", 0.1184, 0.1343, 0.989], ["O", 0.8776, 0.8786, 0.4119], ["O", 0.139, 0.4377, 0.623], ["O", 0.3679, 0.2766, 0.7575], ["La", 0.7562, 0.2352, 0.9273], ["La", 0.5729, 0.8571, 0.8365], ["O", 0.2725, 0.0643, 0.5916], ["O", 0.0245, 0.3353, 0.8846], ["La", 0.4981, 0.2199, 0.8132], ["Ba", 0.069, 0.9606, 0.5728], ["La", 0.6006, 0.5924, 0.7672], ["O", 0.2051, 0.2208, 0.4382], ["O", 0.474, 0.8254, 0.6064], ["O", 0.8879, 0.6586, 0.5056], ["La", 0.949, 0.447, 0.7544], ["O", 0.1544, 0.9871, 0.7055], ["O", 0.7739, 0.4582, 0.951], ["La", 0.0941, 0.6637, 0.4863], ["O", 0.8997, 0.6688, 0.8882], ["O", 0.9814, 0.4577, 0.4407], ["Ba", 0.6146, 0.1666, 0.497], ["La", 0.2596, 0.9691, 0.8368], ["O", 0.88, 0.1002, 0.8973], ["O", 0.8426, 0.9339, 0.6135], ["O", 0.3858, 0.6432, 0.7701], ["O", 0.7226, 0.0365, 0.9579], ["O", 0.9327, 0.2309, 0.7632], ["O", 0.4279, 0.3663, 0.6292], ["O", 0.5583, 0.643, 0.8346], ["Ba", 0.2436, 0.7638, 0.9299], ["O", 0.9105, 0.87, 0.8049], ["O", 0.6268, 0.6283, 0.982], ["O", 0.5461, 0.5319, 0.4414], ["O", 0.6932, 0.3738, 0.526], ["La", 0.968, 0.9429, 0.6709], ["O", 0.1545, 0.1498, 0.8143], ["Ba", 0.6783, 0.6157, 0.8978], ["O", 0.6897, 0.8512, 0.8907], ["La", 0.5372, 0.9584, 0.7331], ["La", 0.8281, 0.7985, 0.7484], ["O", 0.2627, 0.7811, 0.445], ["O", 0.0852, 0.8681, 0.5073], ["La", 0.422, 0.342, 0.9073], ["La", 0.5112, 0.7823, 0.4755], ["O", 0.4644, 0.7855, 0.9601], ["O", 0.2524, 0.6259, 0.6924], ["O", 0.6021, 0.1463, 0.5803], ["La", 0.1969, 0.1518, 0.7473], ["O", 0.4674, 0.0482, 0.8452], ["La", 0.7732, 0.1931, 0.7258], ["O", 0.6275, 0.8131, 0.774], ["O", 0.6172, 0.1334, 0.7679], ["O", 0.9075, 0.1509, 0.6657], ["O", 0.3338, 0.9827, 0.7688], ["O", 0.0047, 0.7601, 0.7073], ["O", 0.1905, 0.7874, 0.8079], ["O", 0.2179, 0.5208, 0.9541], ["O", 0.3803, 0.3679, 0.9841], ["O", 0.6213, 0.9231, 0.5139], ["O", 0.5418, 0.2231, 0.9603], ["La", 0.0014, 0.2489, 0.4614], ["O", 0.1503, 0.5797, 0.8743], ["La", 0.2731, 0.2889, 0.5982], ["La", 0.5911, 0.3683, 0.5848], ["O", 0.3753, 0.3804, 0.4186], ["La", 0.2297, 0.8071, 0.7402], ["Ba", 0.3773, 0.625, 0.5579], ["O", 0.7832, 0.2615, 0.4465], ["La", 0.1699, 0.3555, 0.8393], ["O", 0.6031, 0.281, 0.8816], ["Ba", 0.9262, 0.0882, 0.8225], ["La", 0.7271, 0.5308, 0.4869], ["La", 0.8827, 0.8857, 0.9103], ["Ba", 0.8454, 0.8749, 0.4892], ["O", 0.6211, 0.5654, 0.6204], ["O", 0.7366, 0.4106, 0.7392], ["O", 0.3747, 0.4119, 0.8452], ["La", 0.2906, 0.4773, 0.7414], ["O", 0.0294, 0.7219, 0.9599], ["O", 0.6561, 0.6746, 0.7054], ["La", 0.0533, 0.3061, 0.6656], ["O", 0.025, 0.037, 0.44], ["O", 0.9607, 0.2808, 0.9627], ["O", 0.3763, 0.1244, 0.5048], ["La", 0.2474, 0.9835, 0.475], ["Ba", 0.6878, 0.7532, 0.5814], ["La", 0.0188, 0.5148, 0.9214], ["O", 0.7665, 0.9745, 0.7096], ["O", 0.2732, 0.2206, 0.8926], ["La", 0.0868, 0.6343, 0.6569], ["O", 0.3607, 0.85, 0.5175], ["O", 0.0853, 0.9495, 0.8854], ["La", 0.0065, 0.6904, 0.8278], ["O", 0.708, 0.7403, 0.4438], ["O", 0.1271, 0.511, 0.7923], ["O", 0.5839, 0.6449, 0.5217], ["O", 0.2604, 0.1995, 0.6653], ["O", 0.2296, 0.538, 0.5091], ["Ba", 0.5022, 0.9938, 0.9267], ["La", 0.7011, 0.082, 0.6353], ["La", 0.3343, 0.6346, 0.8343], ["O", 0.6697, 0.2864, 0.6602], ["O", 0.1125, 0.2487, 0.513], ["O", 0.5119, 0.0702, 0.6744], ["La", 0.2967, 0.3337, 0.4955]]}, "definitions": "The barrier for holes is the channel's valence edge less the insulator's, and that for electrons is the insulator's conduction edge less the channel's. By our own rule, the glass's valence edge passes over one filled level for every 20 anions, which in oxides usually puts it 0.2 to 0.7 eV under the highest, and with nitrogen can put it further. Its conduction edge passes over up to as many empty levels that are spread over fewer than ten atoms.", "run_times": ["r²SCAN and HSE06 on the channel's crystal in our DFT code (8 atoms): 40 s on 16 vCPUs (AMD EPYC).", "melt, quench and vibrations of the glass with PET-MAD, 6 runs (96 atoms): 1,049 to 1,125 s each on 4 vCPUs (Intel Xeon).", "r²SCAN relaxation of the glass in our DFT code, 6 runs (96 atoms): 147 to 1,349 s each on 16 vCPUs (AMD EPYC, Intel Xeon).", "levels of the glass in our DFT code, once with HSE06 and twice with dielectric-dependent PBE0, 6 runs (96 atoms): 417 to 1,288 s each on 16 vCPUs (AMD EPYC, Intel Xeon).", "melt and quench of the insulator on the channel with PET-MAD, 10 runs (212 atoms): 478 to 1,056 s each on 16 vCPUs (AMD EPYC, Intel Xeon).", "r²SCAN relaxation of the stack in our DFT code, 10 runs (212 atoms): 218 to 585 s each on 16 vCPUs (AMD EPYC, Intel Xeon)."]}